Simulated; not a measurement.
{"material": "amorphous Ni₅₆Ta₂₈P₁₆", "nominal_atomic_percent": {"Ni": 56.0, "P": 16.0, "Ta": 28.0}, "how_its_cells_were_made": "The learned potential PET-MAD-S 1.6 cooled 6 melts of about 100 atoms (starting temperature 2100 to 2600 K) at 23 to 29 K/ps, with its pressure corrected to DFT's, to 45% of their starting temperature, and then to 300 K in a few ps. VASP, in r²SCAN at one k-point, without spin, then relaxed each glass's atoms and volume at 0 K. So fast a quench leaves more disorder than a real glass has, and the composition may really crystallise or unmix.", "cell": "Number 4 of 6. One cell's values scatter about the glass's.", "atoms_in_the_cell": {"Ni": 56, "P": 16, "Ta": 28}, "structure": {"method": "A learned potential's quench, relaxed in r²SCAN by VASP.", "cubic_cell_side_angstrom": 10.858, "positions_angstrom": {"Ni": [[4.15, 10.57, 5.98], [0.33, 9.23, 0.79], [10.67, 10.31, 7.5], [8.99, 4.84, 2.92], [1.53, 7.28, 0.42], [4.21, 7.07, 1.47], [1.72, 6.93, 8.85], [9.67, 1.97, 0.33], [9.77, 8.66, 2.84], [5.75, 9.88, 7.86], [0.14, 4.32, 4.21], [7.92, 7.04, 2.84], [7.68, 1.23, 2.0], [8.65, 6.02, 7.09], [4.39, 8.19, 6.03], [9.66, 1.58, 6.52], [9.01, 3.93, 5.71], [5.84, 7.43, 4.17], [9.81, 9.88, 9.81], [8.39, 3.08, 9.5], [4.21, 3.77, 7.18], [2.25, 9.62, 4.94], [3.04, 5.44, 10.7], [1.53, 9.97, 2.76], [10.55, 3.12, 8.4], [7.85, 8.91, 8.87], [3.55, 0.08, 8.32], [5.76, 10.59, 1.43], [3.2, 7.16, 4.35], [3.9, 1.52, 1.01], [10.17, 9.72, 5.12], [3.65, 8.44, 8.15], [9.04, 5.75, 0.38], [1.42, 2.87, 10.06], [10.56, 6.54, 2.01], [6.3, 4.48, 10.04], [3.28, 0.66, 3.32], [7.36, 6.51, 9.27], [3.74, 1.94, 5.42], [5.13, 0.44, 9.99], [3.86, 3.0, 3.16], [7.32, 5.65, 5.09], [9.5, 8.23, 6.93], [4.54, 5.44, 3.53], [4.99, 5.82, 6.03], [8.66, 0.81, 4.41], [2.81, 6.22, 6.78], [9.36, 10.63, 1.27], [0.42, 0.87, 9.55], [7.61, 3.03, 3.81], [10.86, 4.1, 1.56], [6.6, 6.32, 0.78], [2.29, 4.56, 8.49], [0.88, 7.92, 3.92], [2.45, 3.47, 1.15], [7.97, 8.2, 5.13]], "P": [[1.33, 6.15, 5.01], [10.38, 10.74, 3.2], [1.58, 2.93, 3.08], [2.64, 0.93, 10.11], [5.72, 2.14, 1.97], [1.97, 10.56, 6.88], [3.41, 7.64, 10.19], [6.03, 9.57, 5.47], [6.07, 8.3, 1.75], [9.35, 1.06, 8.65], [6.74, 5.17, 2.96], [2.37, 8.01, 2.34], [9.13, 5.02, 8.98], [6.37, 2.38, 9.38], [7.53, 2.14, 5.94], [0.24, 3.11, 6.13]], "Ta": [[5.87, 0.95, 4.16], [4.02, 3.09, 9.65], [2.56, 4.06, 5.26], [7.72, 3.63, 1.08], [5.52, 3.68, 4.98], [1.14, 1.06, 4.82], [4.35, 9.31, 3.47], [8.49, 8.33, 0.62], [4.59, 5.96, 8.66], [4.84, 4.44, 1.27], [3.32, 9.78, 0.77], [7.57, 0.31, 10.24], [5.51, 1.53, 7.22], [1.07, 1.08, 1.31], [6.58, 7.48, 7.08], [8.09, 10.37, 6.71], [2.08, 2.13, 7.58], [9.83, 2.36, 2.88], [2.04, 5.5, 2.52], [10.02, 7.46, 9.18], [7.56, 9.7, 3.24], [0.24, 5.38, 7.15], [1.54, 9.47, 9.42], [0.49, 5.09, 10.27], [9.73, 6.62, 4.72], [5.72, 8.62, 10.07], [6.88, 4.26, 7.46], [1.13, 8.19, 6.65]]}}, "density": {"method": "The volume that VASP's r²SCAN gave after the learned potential's quench.", "known_error": "Against 31 measured amorphous metals it was 3% high on average, and its root-mean-square error in a change was 9%.", "g_per_cm3": 11.5}, "resistivity": {"method": "Calculated by the Kubo–Greenwood formula, in r²SCAN without spin, by our plane-wave PAW DFT code, at 500 eV on a shifted 3×3×3 mesh. The formula's delta function is broadened to a half-width of 0.1 eV at 1/e of its height. The conductivity is averaged over the axes. The structure is VASP's relaxed one, with no thermal motion, so the temperature enters only by the Fermi function. Spin–orbit coupling, localisation beyond the cell, and a real sample's impurities, voids and surfaces are left out.", "known_error": "It narrowly missed our bar on 93 measured amorphous metals with under 40% of Mn, Fe and Co. It was about 10% low on average, and the root-mean-square error of the logarithm was 26% (32% among films), against 53% for one constant. By a split made afterwards, the 71 that are based on transition metals give 21% against 28%, with 83% of clearly different pairs in the right order, where our bar is 85%. All ten that measure over 300 µΩ cm came out at 0.4 to 0.7 of that. Only one of the 93 held nitrogen, and none was a boride or phosphide of an early transition metal.", "at_300_k_microohm_cm": 197.0, "at_other_broadenings_microohm_cm": {"0.05 eV": 194.0, "0.2 eV": 189.0, "0.4 eV": 177.0}, "notes_on_the_results": {"cautions": ["Among the checked alloys that were calculated at 100 to 200 µΩ cm, one constant did as well as this method (22%), so a small difference from another such alloy may not be real."]}}, "density_of_states": {"method": "Our sums over the same levels, in r²SCAN without spin, by our plane-wave PAW DFT code, each broadened by exp(−x²/s²) with s = 0.15 eV, and counting both spins.", "known_error": "It wasn't checked against measurements. A measured Sommerfeld coefficient is larger than the bare one, by the electrons' coupling to vibrations and spins.", "at_the_fermi_level_per_ev_and_atom": 0.62}, "run_times": ["r²SCAN ground state and Kubo–Greenwood sums in our DFT code (100 atoms): 232 s on 16 vCPUs (AMD EPYC)."]}